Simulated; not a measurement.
{"formula": "Sr2NiMoO6", "space_group": "I4/m", "property": "lattice thermal conductivity", "of": {"temperature_K": 300}, "method": {"name": "the phonons' Boltzmann equation with three-phonon, four-phonon and isotope scattering but none by spins, and wave-like tunnelling between branches, on forces from r²SCAN+U", "program": "The DFT code, phono3py 4.13 and FourPhonon 1.3, with our own scripts for the force constants", "known_error": "In our test of r²SCAN near 300 K on 44 crystals that are bonded in three dimensions, it lay typically 13% above single crystals' measured values and 50% above polycrystals', and one in ten was off by a factor of 2. None of those was a metal or a magnet, or held hydrogen."}, "notes": ["The conductivity is a mean over directions, for the perfect lattice as it is at 0 K, whether or not that survives to this temperature.", "The force constants were fitted to the forces in 64 randomly displaced supercells, with Born charges found by perturbation theory with PBEsol+U, on the crystal as relaxed in that, with a U of 4.38 eV on Mo and 6.2 eV on Ni.", "The strongest bonds set the cubic forces' share, which says little of a loosely held atom.", "The carriers' medians are weighted by the heat that each mode carries, and that of the free path needn't be the product of the other two. These medians follow whichever modes still carry the heat, so more scattering can raise them.", "Branches are counted from the lowest at each wavevector.", "The phonons' mesh has 810 wavevectors, and a listed mode's share of the heat is that of all its equivalent wavevectors together. The modes nearest Γ also stand for the longer waves that the mesh misses, so their shares, and those of the lowest frequencies, depend on the mesh. The four-phonon rates are sampled at random, so the lifetime and share of a mode that is scattered mostly that way can be far off.", "Tunnelling between branches is in the conductivity, and is left out of the shares of the heat and of the medians.", "The grains' walls are taken to scatter every phonon. The values by axis within one grain have the bulk crystal's tunnelling.", "An element's sites are numbered in the order in which the structure lists them.", "The heat capacity and the diffusivity too are the vibrations' alone.", "Wavevectors q are in the reciprocal axes of the conventional cell.", "The remaining notes are on the crystal's structure and ground state.", "In our tests on oxides of divalent Mn or Ni, the gap in r²SCAN with a U was mostly too narrow, by up to 1.8 eV.", "r²SCAN+U can choose the wrong magnetic order, or give one to a crystal that really has none."], "structure": {"cell": {"a": 5.541, "c": 7.947}, "sites": [["Sr", "4d", 0, 0.5, 0.25], ["Ni", "2a", 0, 0, 0], ["Mo", "2b", 0, 0, 0.5], ["O", "4e", 0, 0, 0.2589], ["O", "8h", 0.2229, 0.2948, 0]], "relaxed_in": "r²SCAN+U (U = 2.4 eV on Ni and 2.7 eV on Mo)", "starting_structure": "a measured one from the Crystallography Open Database"}, "values": {"conductivity_W_per_m_K": 2.6, "conductivity_by_axis_W_per_m_K": {"a": 2.4, "b": 2.4, "c": 2.9}, "isotopically_pure_conductivity_W_per_m_K": 2.6, "conductivity_in_100_nm_grains_W_per_m_K": 2.4, "conductivity_by_axis_within_one_100_nm_grain_W_per_m_K": {"a": 2.2, "b": 2.2, "c": 2.7}, "frequency_below_which_heat_is_carried_in_100_nm_grains_cm-1": {"50%": 110, "90%": 305}, "percent_of_heat_by_the_lowest_three_branches_in_100_nm_grains": 42, "lattice_thermal_diffusivity_mm2_per_s": 0.95, "isochoric_heat_capacity_MJ_per_m3_K": 2.71, "heat_carriers": {"median_free_path_nm": 2.8, "median_speed_km_per_s": 2.4, "median_lifetime_ps": 1.4, "percent_of_heat_capacity_that_carries_half_the_heat": 5.5}, "frequency_below_which_heat_is_carried_cm-1": {"50%": 101, "90%": 289}, "percent_of_heat_by_frequency_cm-1": {"0 to 50": 17, "50 to 100": 33, "100 to 150": 11, "150 to 200": 17, "200 to 250": 9, "250 to 300": 4, "300 to 350": 1, "350 to 400": 3, "400 to 450": 3, "over 450": 3}, "percent_of_heat_by_branch": {"1": 14, "2": 24, "3": 7, "4": 7, "5": 3, "6": 2, "7 to 30": 42}, "modes_that_carry_the_most_heat": [{"branch": 2, "at": "q = (1/9, 0, 0)", "equivalent_wavevectors": 4, "frequency_cm-1": 24, "speed_km_per_s": 3.5, "lifetime_ps": 23, "percent_of_heat": 3.7}, {"branch": 4, "at": "q = (1/9, 1/9, 0)", "equivalent_wavevectors": 4, "frequency_cm-1": 60, "speed_km_per_s": 6.1, "lifetime_ps": 6.0, "percent_of_heat": 2.6}, {"branch": 3, "at": "q = (0, 0, 1/5)", "equivalent_wavevectors": 2, "frequency_cm-1": 54, "speed_km_per_s": 6.1, "lifetime_ps": 6.8, "percent_of_heat": 2.2}, {"branch": 1, "at": "q = (1/9, 0, 1/5)", "equivalent_wavevectors": 8, "frequency_cm-1": 35, "speed_km_per_s": 3.1, "lifetime_ps": 7.5, "percent_of_heat": 2.0}, {"branch": 2, "at": "q = (1/9, 0, 1/5)", "equivalent_wavevectors": 8, "frequency_cm-1": 36, "speed_km_per_s": 3.2, "lifetime_ps": 7.2, "percent_of_heat": 1.9}, {"branch": 2, "at": "q = (1/9, 1/9, 1/5)", "equivalent_wavevectors": 8, "frequency_cm-1": 45, "speed_km_per_s": 3.4, "lifetime_ps": 7.2, "percent_of_heat": 1.9}, {"branch": 2, "at": "q = (1/9, 1/9, 0)", "equivalent_wavevectors": 4, "frequency_cm-1": 35, "speed_km_per_s": 3.5, "lifetime_ps": 9.9, "percent_of_heat": 1.4}, {"branch": 2, "at": "q = (2/9, 0, 1/5)", "equivalent_wavevectors": 8, "frequency_cm-1": 52, "speed_km_per_s": 2.8, "lifetime_ps": 6.8, "percent_of_heat": 1.1}], "heat_capacity_weighted_anharmonic_linewidth_percent_of_frequency": 3.5, "cubic_forces_at_classical_thermal_displacements_percent_of_harmonic": 15, "four_phonon_percent_of_heat_carrying_phonons_scattering": 18, "tunnelling_percent_of_conductivity": 16}, "ground_state": {"method": "r²SCAN+U", "program": "dft", "energy_above_hull_meV_per_atom": 0, "magnetic_order": "antiferromagnetic"}, "notes_on_the_results": {"notes": ["The forces are those of the antiferromagnetic state that was calculated, at 0 K. Its spins then have less symmetry than the crystal, so the fit averages the force constants over their domains, and misses the harmonic forces by 0.9%. Heat that the spins carry is left out, and so is their scattering of phonons. That scattering would lower the lattice's part, above all where the spins are disordered. In our test at 300 K, MnF₂, MnO and MnTe, and NiO and Fe₂O₃ with a U, came out at 0.7 to 1.4 times their measured conductivities, but Cr₂O₃ at 3.4 times.", "The conductivity would be 27% higher without four-phonon scattering, and 2% lower in the relaxation-time approximation.", "Our own correction for the longest sound waves, which phono3py's mesh samples poorly, gives 7% of the conductivity.", "Tunnelling isn't calculated again for the mean values without four-phonon scattering, with one isotope of each element and in grains, but is held at 0.42 W/(m K).", "By the fitted force constants, the lowest optical mode at Γ is 52 cm⁻¹, with 94% of its kinetic energy on O (51% on O1 and 43% on O2); and the lowest mode of the waves that double the cell, at q = (1/2, 1/2, 0), is 46 cm⁻¹, with 71% of its kinetic energy on O (36% on O1 and 35% on O2) and 29% on Sr. But a separate calculation by frozen waves gave 35 cm⁻¹ for the lowest optical mode at Γ and 29 cm⁻¹ for the lowest mode of the waves that double the cell. So at least one of the two calculations is off there, and the conductivity may be too.", "A separate calculation of its harmonic spectrum, by frozen waves, found no imaginary mode at its own wavevectors."]}, "run_times": {"this_property": ["Drawing of randomly displaced supercells: 3 s on 4 vCPUs (Intel Xeon).", "r²SCAN+U single point, 36 runs (spin-polarised): from 14 s (60 atoms, 6 k-points) to 86 s (100 atoms, 4 k-points) on 16 vCPUs, summing to 19 min.", "r²SCAN+U single point, 4 runs (spin-polarised): from 3 s to 4 s (both of those: 100 atoms, 4 k-points) on one H100 GPU, summing to 14 s.", "r²SCAN+U single point, 28 runs (spin-polarised): from 37 s (60 atoms, 6 k-points) to 3.2 min (100 atoms, 2×2×2 k-mesh) on 4 vCPUs, summing to 46 min.", "PBEsol+U single point, 2 runs (20 atoms, spin-polarised): 18 s (32 k-points) and 47 s (168 k-points) on 4 vCPUs.", "PBEsol+U relaxation (20 atoms, 32 k-points, spin-polarised, 5 steps): 40 s on 4 vCPUs (Intel Xeon 6975P-C).", "PBEsol+U single point with band energies (20 atoms, 168 k-points, bands at 133 k-points, spin-polarised): 37 s on 16 vCPUs (AMD EPYC).", "PBEsol+U single point with band energies (20 atoms, 168 k-points, bands at 21 k-points, spin-polarised): 62 s on 4 vCPUs (Intel Xeon 6975P-C).", "PBEsol+U DFPT permittivity and Born charges with their ground state (20 atoms, 75 k-points, 144-point k-mesh for the field's response in a reduced basis, spin-polarised): 2.2 min on one H100 GPU.", "phono3py and FourPhonon, phonon Boltzmann transport with three-phonon scattering and randomly sampled four-phonon processes, after a fit of force constants to given forces (10 atoms, 810 three-phonon q-points): 3.1 min on 16 vCPUs (Intel Xeon).", "Together these used 9.5 vCPU-hours and 2.4 min of an H100."]}}